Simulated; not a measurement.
{"formula": "Cs2SrInSb2", "space_group": "Ibam", "property": "Mössbauer parameters", "of": {"nucleus": "121Sb"}, "method": {"name": "r²SCAN+rVV10", "program": "dft", "known_error": "In our tests its isomer shifts missed 16 measured ones by 0.5 mm/s on average, and its quadrupole couplings missed 83 measured ones of various elements, three of them Sb's, by 10% in the median."}, "notes": ["The parameters are for atoms at rest. Velocities are for the γ ray of 37.13 keV. The coupling is eQVzz, for the ground level's tabulated quadrupole moment Q of −543 mb (Stone, IAEA, INDC(NDS)-0833, 2021).", "The isomer shift is against InSb, from the density at the nucleus by a straight line that is fitted to the measured shifts of 16 sites. In our tests that line put InSb itself at +0.47 mm/s, and not at zero. How well it ranks similar crystals hasn't been tested.", "Spin–orbit coupling is left out, which can move the gradients at and beside In and Sb. In our tests it moved some heavy elements' by next to nothing, and Bi's in Bi₂Se₃ by over half.", "Where the asymmetry is near 1, the signs and Vzz's axis say little."], "values": {"sites": {"Sb": {"isomer_shift_mm_per_s": 0.39, "quadrupole_coupling_mm_per_s": 9.83, "Vzz_1e21_V_per_m2": -22.4, "asymmetry": 0.89, "Vzz_axis": "at 89° to its shortest bond (to In)"}}}, "structure": {"cell": {"a": 7.484, "b": 17.494, "c": 7.761}, "sites": [["Cs", "8j", 0.2399, 0.3212, 0], ["Sr", "4a", 0, 0, 0.25], ["In", "4b", 0.5, 0, 0.25], ["Sb", "8j", 0.2323, 0.5981, 0]], "relaxed_in": "r²SCAN+rVV10", "starting_structure": "a calculated one from the Alexandria database"}, "ground_state": {"method": "r²SCAN+rVV10", "program": "dft", "energy_above_hull_meV_per_atom": 87, "magnetic_order": "none"}, "notes_on_the_results": {"notes": ["By Löwdin's projections, Sb's valence shell holds 1.55 s and 3.76 p electrons, of which the p orbital along the axis of Vzz holds 1.40 electrons, and the two across it 1.18 each on average. These counts move charge from anions to cations, so they compare only between sites with like neighbours, and to about 0.03 electron. In our tests such counts followed large changes of a gradient, but not always those of about 10%. In a few test crystals an s electron was worth about −19 mm/s of shift, and a p electron +1."]}, "run_times": {"this_property": ["r²SCAN+rVV10 single point with electric field gradients, 2 runs (12 atoms): 28 s (200 k-points) and 29 s (392 k-points) on 16 vCPUs (Intel Xeon).", "r²SCAN+rVV10 single point (12 atoms, 200 k-points): 21 s on 16 vCPUs (Intel Xeon).", "Together these used 21 vCPU-minutes."]}}